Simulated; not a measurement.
{"formula": "Na2GeS3", "space_group": "P2_1/c", "property": "spin–orbit splittings at the band edges", "method": {"name": "r²SCAN with spin–orbit coupling", "program": "dft", "known_error": "In our tests on 11 semiconductors with no atom heavier than tellurium, r²SCAN's split-off energies were typically 5% under the measured ones (in Carrier and Wei, arXiv:cond-mat/0403409), while its gaps are usually too narrow, and its spin splittings have had only one test against measurement (Sakano et al., arXiv:1205.3005)."}, "notes": ["The bands, and so the gap, were made self-consistent with spin–orbit coupling, with no atom moved.", "The crystal has an inversion, which with time reversal keeps every level twofold, so no band's spins are split.", "The remaining notes are on the crystal's structure and ground state.", "The gap in r²SCAN is typically 20 to 30% too narrow, by our tests."], "caution": "The crystal's structure or ground state is in some doubt; see the notes after the results.", "values": {"r²SCAN_gap_without_the_coupling_eV": 3.05, "r²SCAN_gap_with_the_coupling_eV": 3.05, "valence_top_at": "Γ", "conduction_bottom_at": "Γ", "valence_spin_splitting_meV": 0, "valence_spin_splitting_coefficient_α_eV_Å": 0, "conduction_spin_splitting_meV": 0, "conduction_spin_splitting_coefficient_α_eV_Å": 0}, "structure": {"cell": {"a": 6.878, "b": 15.345, "c": 5.821, "beta": 113.61}, "sites": [["Na", "4e", 0.0499, 0.1671, 0.0155], ["Na", "4e", 0.2804, 0.5312, 0.1645], ["Ge", "4e", 0.4503, 0.1708, 0.6468], ["S", "4e", 0.115, 0.1435, 0.5485], ["S", "4e", 0.326, 0.5671, 0.6717], ["S", "4e", 0.4805, 0.6925, 0.1996]], "relaxed_in": "r²SCAN", "starting_structure": "a calculated one from the Materials Project"}, "ground_state": {"method": "r²SCAN", "program": "dft", "energy_above_hull_meV_per_atom": 0, "magnetic_order": "none"}, "notes_on_the_results": {"notes": ["Without the coupling, neither edge is a threefold level that lies clear of the other bands, so no split-off energy is given.", "The remaining notes are on the crystal's structure and ground state.", "Learned potentials relaxed some other structures of this formula and put them higher, and DFT didn't calculate them, so one may still be lower."]}, "run_times": {"this_property": ["r²SCAN+SOC single point with band energies (24 atoms, 20 k-points, with a search for the band edges over many further k-points): 26 s on 16 vCPUs (AMD EPYC)."]}}